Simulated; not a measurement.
{"formula": "Be2FeF6", "space_group": "C2/c", "property": "Bader charges", "method": {"name": "r²SCAN+U (U = 2.5 eV on Fe), with Bader's analysis of the density", "program": "our DFT code", "known_error": "In our tests on over 100 crystals, our DFT code's and VASP's mean charges of an element differed by 0.01 e in the median, and by about 0.3 e at most, in perchlorates, where our DFT code's match a calculation with all the electrons."}, "notes": ["A Bader charge is not an oxidation state: in a salt it's usually smaller, and in an alloy it also counts how the atoms share the space.", "Our own script averages the atoms' charges, and gives any maximum of the density on a bond between two like atoms of a non-metal or metalloid to those atoms.", "The remaining notes are on the crystal's structure and ground state.", "In our tests on five chlorides and bromides, the gap in r²SCAN with a U was up to 1.5 eV too narrow. We have tested no fluoride, whose gap may be several eV too narrow.", "r²SCAN+U can choose the wrong magnetic order, or give one to a crystal that really has none."], "caution": "The crystal's structure or ground state is in some doubt; see the notes after the results.", "structure": {"cell": {"a": 9.456, "b": 8.967, "c": 5.156, "beta": 108.17}, "sites": [["Be", "8f", 0.1977, 0.0799, 0.2314], ["Fe", "4e", 0, 0.3889, 0.25], ["F", "8f", 0.1258, 0.4322, 0.6632], ["F", "8f", 0.1462, 0.2414, 0.1953], ["F", "8f", 0.144, 0.0061, 0.4576]], "relaxed_in": "r²SCAN+U (U = 2.5 eV on Fe)", "starting_structure": "a calculated one from the Alexandria database"}, "values": {"mean_charges_e": {"Be": 1.79, "Fe": 1.63, "F": -0.87}, "mean_basin_volumes_Å3": {"Be": 1.3, "Fe": 9.8, "F": 14.7}}, "ground_state": {"method": "r²SCAN+U", "program": "our DFT code", "energy_above_hull_meV_per_atom": 26, "magnetic_order": "ferromagnetic", "kind_of_order_is_decided_in_this_method": false}, "notes_on_the_results": {"notes": ["The basins leave out 3% of the cell, where the density is under 0.001 electrons per bohr³.", "The remaining notes are on the crystal's structure and ground state.", "The magnetic order is undecided, since the lowest states are too close to rank with confidence."]}, "run_times": {"this_property": ["Our DFT code, r²SCAN+U single point with Bader charges (18 atoms, 224 k-points, spin-polarised): 40 s on 16 vCPUs (Intel Xeon)."]}}